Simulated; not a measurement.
{"material": "amorphous SiO₂/largely crystalline HfO₂ with an oxide layer of 50% Lu and 50% Tl", "family": "dipole layers between amorphous silica and largely crystalline hafnia", "design": {"dopant": "Tl", "codopant": "Lu", "share": 50}, "added_cations_1e14_per_cm2": {"Lu": 3.63, "Tl": 3.63}, "method": "Learned potentials made this structure. NEP89 quenched the two films, and PET-MAD relaxed them, and then, with every mass set to 25 u, melted the middle of the stack at 5000 K, held it at 3200 K for 4.5 ps, cooled it to 1400 K in 9 ps and then to 100 K, and relaxed it. r²SCAN at 500 eV (PAW, Γ point, dipole correction) then relaxed it for up to 12 steps, towards 0.12 eV/Å. Atoms tagged 0 stayed where the potentials put them, and those tagged 2 moved as one body. The undoped stacks' and crystalline oxides' values were calculated beforehand in the DFT code, with the same PAW files. A threshold shift is the vacuum step of a blank, which is the same stack with a layer of HfO₂, less this stack's.", "check_against_measurements": "This method missed its check: for six elements, differences between mean shifts were 0.32 V off, where 0.25 was allowed and predicting no change gives 0.44. That supports a large change's direction, and not its size. The other quantities are unchecked. No measured shift was compared for Lu. No measured shift was compared for Tl.", "limits": "There is no silicon channel, gate metal or fixed charge, and the layer was put at the interface by hand. The potentials have no explicit long-range electrostatics. PET-MAD's energies favour large dipoles more than r²SCAN's do, so it probably exaggerates differences between layers. The slab's free faces can set its gap. The melt's height is fixed by an assumed volume for each oxide, which the added thickness mostly repeats.", "note": "This is one small glass. Its step scatters from glass to glass by 0.6 to 1.2 V, depending on the layer, so only the mean of many is a prediction. A state's shares are as the DFT code divides it among the atoms, and another division would give other shares.", "zero_of_the_shifts": "The blank only adds HfO₂ to HfO₂, which should shift nothing, yet its vacuum step lies 0.26 ± 0.05 V from that of the stack with no layer, for an unknown cause. So the zero of these shifts is unsure by about that much, and those from the blank were mostly more negative than the measured ones.", "threshold_shift_of_all_cells_V": {"mean": -0.734, "standard_error": 0.084, "cells": 125, "mean_from_the_stack_with_no_layer": -0.454}, "r2SCAN": {"vacuum_step_hafnia_less_silica_eV": 0.137, "slab_gap_eV": 3.201, "highest_filled_state_shares": {"O": 0.95, "Si": 0.0, "Hf": 0.05, "Tl": 0.0, "Lu": 0.0}, "lowest_empty_state_shares": {"O": 0.35, "Si": 0.02, "Hf": 0.08, "Tl": 0.53, "Lu": 0.02}, "threshold_shift_V": -0.885, "largest_force_left_eV_per_angstrom": 0.104, "dopants": {"Lu": {"effective_coordination_number": 4.81, "oxygen_bond_angstrom": 2.163, "share_of_its_oxygens_on_Si": 0.1, "share_of_its_oxygens_on_Hf": 0.95}, "Tl": {"effective_coordination_number": 2.44, "oxygen_bond_angstrom": 2.544, "share_of_its_oxygens_on_Si": 0.55, "share_of_its_oxygens_on_Hf": 0.73}}, "Si_O_Si_bridges": 44, "oxygens_on_one_Si": 8, "O_O_bonds": 0}, "structure_from_the_learned_potentials": {"cell_angstrom": [10.5, 10.5, 29.0], "elements": "O Si Si O Si Si O O O O O O O O Si Si O Si O O Si O Si O O O O O O O O O Si Si Si Si O Si O O O O O O O O O Si Si Si O O Si O Si Si Si O O Si O Si O O O O O O O O Si O O O O Hf O Hf Hf O O Hf O O Hf O O O O O O O O O Hf O O O O Hf Hf O Hf Hf Hf O O Hf O Hf O O Hf Hf Hf O Hf O Hf Hf O Hf O O O O O O O O O O O O Hf O O Hf O O Hf Hf O O O O O Tl Lu Tl O Lu O O O Tl Lu O Tl Lu", "tags": "0011110101001001111010101000011110000011100111111000010001011110000010012121122121112112222211121212122112222122222112121111111221211112222112121111111111111111", "positions_angstrom": [[3.792, 8.636, 7.613], [7.759, 6.128, 5.88], [9.66, 1.227, 9.428], [6.461, 8.964, 12.002], [10.382, 8.829, 8.84], [1.516, 10.322, 10.74], [2.529, 9.743, 5.684], [4.543, 5.13, 9.814], [0.84, 8.974, 7.488], [9.644, 7.376, 8.965], [9.82, 1.981, 8.016], [0.315, 0.647, 5.996], [0.915, 8.94, 10.108], [5.934, 2.507, 5.59], [5.158, 8.145, 8.355], [6.397, 0.153, 11.842], [7.291, 8.826, 16.262], [3.141, 1.352, 9.016], [1.747, 2.876, 12.203], [5.305, 6.587, 7.972], [1.09, 2.484, 13.611], [7.894, 6.068, 7.491], [5.292, 4.952, 11.232], [7.062, 10.428, 5.544], [6.421, 3.031, 9.445], [6.581, 5.103, 5.432], [7.075, 1.338, 7.742], [5.059, 8.904, 5.307], [7.426, 7.683, 5.471], [5.083, 8.31, 9.932], [3.834, 8.52, 12.249], [6.356, 0.537, 10.26], [7.728, 3.615, 10.187], [0.003, 4.905, 6.019], [1.467, 10.311, 6.769], [2.9, 5.617, 5.813], [6.392, 8.9, 7.612], [5.436, 4.038, 5.898], [4.177, 3.958, 11.93], [5.474, 6.461, 11.87], [8.701, 2.273, 10.317], [0.161, 3.307, 5.866], [8.515, 2.015, 5.693], [6.834, 4.368, 11.381], [1.646, 10.111, 12.325], [0.486, 1.041, 10.358], [2.896, 2.773, 9.787], [8.432, 1.635, 13.765], [6.09, 1.524, 8.98], [7.073, 1.446, 6.124], [10.377, 5.223, 7.618], [4.625, 1.343, 8.322], [3.629, 8.592, 5.978], [8.652, 4.84, 9.63], [6.535, 8.962, 5.973], [9.963, 1.967, 6.396], [4.356, 5.309, 8.237], [1.966, 5.114, 10.832], [9.2, 5.596, 5.298], [2.651, 3.735, 11.129], [2.981, 0.199, 10.163], [5.144, 8.024, 11.509], [9.35, 10.125, 9.034], [1.372, 5.433, 5.345], [4.016, 4.548, 5.226], [2.956, 5.472, 7.439], [5.168, 4.098, 7.513], [2.117, 0.875, 7.843], [5.252, 8.943, 14.503], [3.246, 7.139, 5.406], [9.157, 5.873, 8.471], [5.665, 0.241, 17.777], [4.215, 7.303, 23.774], [10.121, 1.575, 13.416], [0.717, 10.117, 23.729], [3.777, 6.743, 18.387], [4.146, 0.48, 15.426], [0.717, 3.497, 22.239], [4.217, 8.749, 22.252], [10.254, 8.547, 17.241], [5.969, 4.912, 21.757], [2.422, 3.206, 19.155], [0.332, 0.304, 15.932], [5.683, 7.989, 18.05], [4.216, 3.496, 22.241], [0.609, 9.07, 20.129], [5.064, 0.679, 12.592], [5.969, 10.162, 21.767], [0.716, 4.863, 23.714], [7.714, 10.116, 23.728], [7.719, 4.864, 23.714], [2.467, 4.911, 21.758], [7.674, 3.856, 19.995], [2.082, 9.108, 14.745], [2.399, 9.753, 19.505], [7.714, 2.059, 23.77], [7.712, 8.639, 20.183], [7.714, 7.304, 23.772], [8.183, 0.971, 15.222], [5.966, 6.159, 23.344], [0.499, 10.114, 14.035], [4.215, 2.057, 23.772], [0.717, 8.75, 22.254], [1.175, 4.584, 16.484], [9.414, 8.645, 19.193], [2.467, 2.382, 21.957], [9.467, 7.636, 21.962], [7.716, 8.75, 22.253], [9.465, 10.163, 21.772], [5.803, 4.634, 19.695], [5.966, 7.636, 21.961], [2.466, 10.163, 21.769], [9.466, 6.157, 23.344], [9.465, 0.915, 23.353], [2.466, 6.158, 23.344], [2.098, 7.761, 18.589], [7.167, 6.812, 17.22], [0.716, 2.059, 23.768], [8.999, 9.995, 16.422], [5.966, 0.911, 23.351], [2.037, 1.3, 14.215], [1.716, 8.086, 16.558], [8.656, 10.307, 18.337], [0.818, 3.677, 14.636], [6.04, 5.28, 17.794], [7.374, 6.411, 15.269], [1.194, 6.404, 15.749], [9.466, 2.384, 21.958], [4.22, 10.115, 23.726], [4.717, 6.212, 19.988], [4.218, 4.862, 23.714], [4.137, 9.025, 20.081], [2.605, 5.11, 18.106], [0.729, 3.636, 20.051], [4.922, 9.344, 16.523], [9.467, 4.911, 21.756], [5.965, 2.383, 21.958], [7.715, 3.498, 22.239], [2.467, 7.637, 21.962], [4.286, 3.368, 19.973], [3.72, 10.043, 13.648], [2.466, 0.914, 23.352], [9.332, 9.088, 14.337], [0.716, 7.303, 23.773], [3.739, 7.524, 16.466], [7.856, 3.103, 13.703], [8.688, 6.728, 18.574], [6.924, 2.24, 17.326], [7.272, 8.23, 14.23], [1.399, 6.857, 12.233], [2.958, 9.752, 17.431], [9.488, 4.788, 19.468], [7.741, 0.639, 12.624], [2.256, 1.189, 18.988], [10.072, 4.396, 17.469], [5.326, 2.957, 14.227], [6.057, 9.683, 19.536], [2.27, 2.96, 17.089], [8.947, 5.197, 13.65], [2.326, 1.013, 16.472]]}, "structure_after_r2SCAN": {"cell_angstrom": [10.5, 10.5, 29.0], "elements": "O Si Si O Si Si O O O O O O O O Si Si O Si O O Si O Si O O O O O O O O O Si Si Si Si O Si O O O O O O O O O Si Si Si O O Si O Si Si Si O O Si O Si O O O O O O O O Si O O O O Hf O Hf Hf O O Hf O O Hf O O O O O O O O O Hf O O O O Hf Hf O Hf Hf Hf O O Hf O Hf O O Hf Hf Hf O Hf O Hf Hf O Hf O O O O O O O O O O O O Hf O O Hf O O Hf Hf O O O O O Tl Lu Tl O Lu O O O Tl Lu O Tl Lu", "tags": "0011110101001001111010101000011110000011100111111000010001011110000010012121122121112112222211121212122112222122222112121111111221211112222112121111111111111111", "positions_angstrom": [[3.792, 8.636, 7.613], [7.759, 6.128, 5.88], [9.669, 1.216, 9.429], [6.448, 8.91, 11.982], [10.38, 8.825, 8.838], [1.517, 10.283, 10.746], [2.529, 9.743, 5.684], [4.529, 5.116, 9.814], [0.84, 8.974, 7.488], [9.63, 7.378, 8.951], [9.82, 1.981, 8.016], [0.315, 0.647, 5.996], [0.905, 8.913, 10.102], [5.934, 2.507, 5.59], [5.158, 8.145, 8.355], [6.382, 0.096, 11.844], [7.294, 8.602, 16.23], [3.144, 1.322, 9.025], [1.8, 2.719, 12.221], [5.305, 6.587, 7.972], [1.101, 2.321, 13.616], [7.894, 6.068, 7.491], [5.284, 4.908, 11.23], [7.062, 10.428, 5.544], [6.428, 3.016, 9.439], [6.581, 5.103, 5.432], [7.075, 1.338, 7.742], [5.059, 8.904, 5.307], [7.426, 7.683, 5.471], [5.086, 8.289, 9.926], [3.802, 8.445, 12.22], [6.344, 0.514, 10.26], [7.734, 3.599, 10.189], [0.003, 4.905, 6.019], [1.467, 10.311, 6.769], [2.9, 5.617, 5.813], [6.392, 8.9, 7.612], [5.436, 4.038, 5.898], [4.194, 3.889, 11.918], [5.473, 6.418, 11.862], [8.712, 2.263, 10.308], [0.161, 3.307, 5.866], [8.515, 2.015, 5.693], [6.838, 4.342, 11.378], [1.626, 10.047, 12.321], [0.496, 1.007, 10.344], [2.899, 2.735, 9.789], [8.428, 1.509, 13.779], [6.09, 1.507, 8.988], [7.073, 1.446, 6.124], [10.377, 5.223, 7.618], [4.625, 1.343, 8.322], [3.629, 8.592, 5.978], [8.646, 4.83, 9.616], [6.535, 8.962, 5.973], [9.963, 1.967, 6.396], [4.356, 5.309, 8.237], [1.946, 5.017, 10.92], [9.2, 5.596, 5.298], [2.658, 3.642, 11.167], [2.98, 0.155, 10.152], [5.13, 7.978, 11.504], [9.348, 10.12, 9.015], [1.372, 5.433, 5.345], [4.016, 4.548, 5.226], [2.956, 5.472, 7.439], [5.168, 4.098, 7.513], [2.117, 0.875, 7.843], [5.233, 8.786, 14.476], [3.246, 7.139, 5.406], [9.157, 5.873, 8.471], [5.654, -0.001, 17.779], [4.207, 6.91, 23.726], [10.115, 1.448, 13.414], [0.71, 9.724, 23.681], [3.808, 6.497, 18.366], [4.145, 0.312, 15.444], [0.709, 3.104, 22.191], [4.21, 8.356, 22.204], [10.269, 8.378, 17.203], [5.961, 4.519, 21.71], [2.413, 2.934, 19.14], [0.276, 0.159, 15.913], [5.686, 7.743, 18.005], [4.208, 3.103, 22.194], [0.615, 8.716, 20.085], [5.05, 0.595, 12.605], [5.961, 9.769, 21.72], [0.708, 4.469, 23.666], [7.707, 9.723, 23.681], [7.711, 4.47, 23.666], [2.459, 4.518, 21.71], [7.65, 3.522, 19.917], [2.063, 8.964, 14.74], [2.392, 9.455, 19.495], [7.706, 1.666, 23.722], [7.7, 8.278, 20.131], [7.706, 6.91, 23.725], [8.168, 0.773, 15.199], [5.958, 5.765, 23.296], [0.465, 9.96, 14.036], [4.207, 1.664, 23.724], [0.709, 8.357, 22.207], [1.189, 4.357, 16.501], [9.404, 8.388, 19.159], [2.46, 1.989, 21.909], [9.459, 7.243, 21.915], [7.709, 8.356, 22.205], [9.458, 9.769, 21.725], [5.773, 4.328, 19.661], [5.958, 7.242, 21.913], [2.458, 9.77, 21.722], [9.458, 5.764, 23.296], [9.457, 0.522, 23.305], [2.458, 5.765, 23.296], [2.092, 7.487, 18.518], [7.15, 6.561, 17.182], [0.709, 1.666, 23.721], [8.979, 9.792, 16.429], [5.958, 0.518, 23.303], [2.035, 1.142, 14.238], [1.735, 7.831, 16.515], [8.59, 10.054, 18.337], [0.832, 3.523, 14.622], [5.997, 5.05, 17.757], [7.34, 6.204, 15.212], [1.178, 6.167, 15.716], [9.458, 1.99, 21.911], [4.213, 9.722, 23.678], [4.686, 5.89, 19.972], [4.21, 4.469, 23.667], [4.128, 8.671, 20.008], [2.598, 4.864, 18.112], [0.695, 3.3, 20.003], [4.899, 9.13, 16.508], [9.46, 4.518, 21.709], [5.957, 1.99, 21.91], [7.708, 3.105, 22.192], [2.459, 7.244, 21.914], [4.296, 3.02, 19.917], [3.699, 9.939, 13.662], [2.459, 0.52, 23.304], [9.32, 8.903, 14.288], [0.709, 6.91, 23.725], [3.746, 7.267, 16.415], [7.843, 2.977, 13.764], [8.704, 6.469, 18.482], [6.917, 1.984, 17.355], [7.253, 8.047, 14.204], [1.409, 6.775, 12.275], [2.979, 9.489, 17.409], [9.462, 4.482, 19.442], [7.745, 0.576, 12.583], [2.237, 0.903, 18.959], [10.068, 4.124, 17.433], [5.288, 2.859, 14.333], [6.074, 9.394, 19.515], [2.277, 2.721, 17.079], [8.978, 5.028, 13.704], [2.293, 0.768, 16.507]]}, "run_times": ["melt and quench of 2 cells with the learned potential PET-MAD, 64 runs (160 atoms): 1,968 to 5,215 s each on 4 vCPUs (AMD EPYC, Intel Xeon).", "r²SCAN relaxation, 125 runs (160 atoms): 128 to 1,288 s each on 16 vCPUs (AMD EPYC, Intel Xeon).", "HSE06 single point, 4 runs (160 atoms): 514 to 918 s each on 16 vCPUs (AMD EPYC, Intel Xeon)."]}